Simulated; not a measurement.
{"formula": "CoRu2Ga3", "space_group": "P4/mmm", "property": "altermagnetism and spin splitting", "method": {"name": "r²SCAN", "program": "dft", "known_error": "Its classing of a given order agreed with a second analysis for all 137 antiferromagnets in our tests, so it is as sure as the calculated order and structure."}, "notes": ["In the calculated order, spins are opposed in half of the Co–Co pairs at 2.97 Å and in all at 4.20 Å. The real crystal's pattern can be another.", "The remaining notes are on the crystal's structure and ground state.", "r²SCAN puts the magnetic metals Cr, Fe and Co too low in energy beside many of their compounds, so one that has been made can seem unstable, most of all where that element is among its competing phases.", "r²SCAN can give a metal moments that are too large, or that the real one lacks, and can choose the wrong order."], "caution": "The crystal's structure or ground state is in some doubt; see the notes after the results.", "structure": {"cell": {"a": 2.967, "c": 8.819}, "sites": [["Co", "1a", 0, 0, 0], ["Ru", "2g", 0, 0, 0.326], ["Ga", "1d", 0.5, 0.5, 0.5], ["Ga", "2h", 0.5, 0.5, 0.1581]], "relaxed_in": "r²SCAN", "starting_structure": "a calculated one from the Alexandria database"}, "values": {"is_altermagnet": false, "largest_spin_moment_within_a_sphere_μB": 0.89}, "ground_state": {"method": "r²SCAN", "program": "dft", "energy_above_hull_meV_per_atom": 54, "magnetic_order": "antiferromagnetic"}, "notes_on_the_results": {"notes": ["It isn't an altermagnet, since a translation takes one spin's atoms to the other's, which makes the two spins' bands the same at every k-point. None of the orders that were searched is one.", "The remaining notes are on the crystal's structure and ground state.", "In its magnetic order, a distortion strains the crystal by up to 0.6%, which is averaged out in the structure that is given."]}}